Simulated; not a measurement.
{"formula": "SrCeP2", "space_group": "R-3m", "property": "band gap under pressure", "method": {"name": "r²SCAN+rVV10, from cells of slightly less and more volume with the shape and atoms relaxed, at 0 K", "program": "dft", "known_error": "In our tests of r²SCAN on nine mostly stiff crystals without moments, the gap's dE/d ln V was on average 1.0 eV from the measured one and its dE/dP 7 meV per GPa, though a soft crystal's error per GPa can be many times that."}, "notes": ["The remaining notes are on the crystal's structure and ground state.", "r²SCAN leaves the 4f electron of trivalent Ce at the Fermi level, which can make an insulator a metal. A partly filled 4f shell has several states in r²SCAN, and a calculation can end in one that is up to 0.1 eV per atom above the lowest."], "caution": "The crystal's structure or ground state is in some doubt; see the notes after the results.", "values": {"gap_slope_with_pressure_meV_per_GPa": 15.8, "gap_slope_with_log_volume_eV": -1.07, "least_direct_gap_slope_with_log_volume_eV": -1.3, "hydrostatic_bulk_modulus_GPa": 67.7}, "structure": {"cell": {"a": 4.206, "c": 20.731}, "sites": [["Sr", "3a", 0, 0, 0], ["Ce", "3b", 0, 0, 0.5], ["P", "6c", 0, 0, 0.2394]], "relaxed_in": "r²SCAN+rVV10", "starting_structure": "a calculated one from the Alexandria database"}, "ground_state": {"method": "r²SCAN+rVV10", "program": "dft", "energy_above_hull_meV_per_atom": 0, "band_gap_eV": 0.85, "magnetic_order": "none"}, "notes_on_the_results": {"notes": ["With 2% less and more volume (steps of 0.02 in ln V), and the shape and atoms relaxed, the pressure changes by +1.41 and −1.30 GPa, which is a bulk modulus of 67.7 GPa. Each 1% of volume changes a by 0.32% and c by 0.37%.", "The r²SCAN+rVV10 gap changes by +22 meV when squeezed and by −21 meV when stretched, so dE/d ln V is −1.07 eV and dE/dP is 15.8 meV per GPa.", "The least direct gap changes by +27 meV when squeezed and by −25 meV when stretched, so its dE/d ln V is −1.30 eV and its dE/dP is 19.2 meV per GPa.", "The remaining notes are on the crystal's structure and ground state.", "At its size, the gap in r²SCAN+rVV10 is typically 20 to 40% too narrow, by our tests, and can be under half the real one.", "Its Ce comes out tetravalent, with no moment, which is doubtful in a compound without N, O, F or Cl: in our tests Ce was trivalent in all 30 such compounds that had a gap and a measured structure, though most of their formulas ask for that. So the real crystal, if it exists, may have moments on Ce, and then a narrower gap or none, whatever the method's usual error."]}, "run_times": {"this_property": ["r²SCAN+rVV10 relaxation in a fixed cell, 5 runs (4 atoms, 392 k-points): from 10 s (1 step) to 14 s (3 steps) on 4 vCPUs (Intel Xeon), summing to 59 s.", "r²SCAN+rVV10 single point with band energies, 3 runs (4 atoms, bands at 39 k-points): from 8 s (256 k-points) to 8 s (242 k-points) on 4 vCPUs (Intel Xeon), summing to 24 s.", "Together these used 5.5 vCPU-minutes."]}}